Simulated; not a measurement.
{"formula": "GaN", "space_group": "P6_3mc", "property": "relaxed structure and ground state", "method": {"name": "r²SCAN0", "program": "dft", "in_general": "The crystal is relaxed with density functional theory in a plane-wave PAW code, using r²SCAN0, a hybrid of r²SCAN with a quarter of exact exchange, with spin. DFT starts from a learned potential's guess (PET-MAD or PET-OMat) where that lies near the starting structure, and from the starting structure too where the guess goes far. A few collinear magnetic orders are tried wherever a moment survives, and the relaxation keeps the starting symmetry unless such an order lowers it. All this is at 0 K, for perfectly ordered crystals, without zero-point energy, spin–orbit coupling, a Hubbard U or long-range dispersion forces. Here r²SCAN relaxes each crystal first and searches its magnetic orders. r²SCAN0 then relaxes it again on a coarser k-mesh, and its energy is corrected to the usual mesh by the change that r²SCAN shows between the two. In HSE06, where we tested it, that leaves an error of about 2 meV per atom in an insulator, and up to 20 in a metal. Where both functionals give a crystal no moments and a gap of over 0.15 eV, and r²SCAN shows that the coarser mesh displaces its structure, that is corrected in the same way."}, "structure": {"cell": {"a": 3.166, "c": 5.147}, "sites": [["Ga", "2b", "1/3", "2/3", 0], ["N", "2b", "1/3", "2/3", 0.3772]], "relaxed_in": "r²SCAN0", "starting_structure": "a calculated one from the Materials Project", "before_relaxation": {"space_group": "P6_3mc", "cell": {"a": 3.189, "c": 5.192}, "sites": [["Ga", "2b", "1/3", "2/3", 0], ["N", "2b", "1/3", "2/3", 0.3768]]}}, "values": {"volume_Å3_per_atom": 11.17, "density_g_per_cm3": 6.22, "formation_energy_eV_per_atom": -0.708, "band_gap_eV": 4.33, "least_direct_gap_eV": 4.33, "magnetic_order": "none"}, "notes_on_the_results": {"notes": ["Relaxed GaN: space group P6_3mc, 4 atoms in the primitive cell, 11.17 Å³ per atom, 6.22 g/cm³", "Neighbours: Ga has 4 N (3 at 1.93 and 1 at 1.94 Å) [GaN₄ tetrahedron]. N has 4 Ga (3 at 1.93 and 1 at 1.94 Å). The shortest Ga–Ga distance is 3.16 Å.", "Formation energy: −0.708 eV per atom, from α-Ga (space group Cmce) and N₂ molecules.", "Magnetism: no moments.", "r²SCAN had relaxed the crystal to 11.37 Å³ per atom.", "Band gap (r²SCAN0): 4.33 eV, direct, at Γ. On this structure r²SCAN's gap is 2.48 eV, and direct."]}, "run_times": {"this_calculation": ["r²SCAN single point, 4 runs (4 atoms): from 2 s (144 k-points) to 16 s (245 k-points, spin-polarised) on 4 vCPUs (Intel Xeon), summing to 30 s.", "r²SCAN relaxation (4 atoms, 245 k-points, 4 steps): 16 s on 4 vCPUs (Intel Xeon).", "r²SCAN0 relaxation (4 atoms, 144 k-points, 4 steps): 22 s on 16 vCPUs (Intel Xeon).", "r²SCAN single point with band energies, 2 runs (4 atoms, 245 k-points): 4 s (bands at 3 k-points) and 8 s (bands at 125 k-points) on 4 vCPUs (Intel Xeon).", "r²SCAN0 single point (4 atoms, 245 k-points): 35 s on 16 vCPUs (Intel Xeon).", "Together these used 19 vCPU-minutes."]}}